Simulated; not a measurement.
{"capacitor": "A film of polar (Pca2₁) Hf₀.₅Zr₀.₅O₂ (001), 10 cation planes thick, at the polar bulk's lattice, between RuAl(110) electrodes", "model": "It's a periodic stack at 0 K, which starts as one domain with abrupt, coherent interfaces, though the search may move their outermost anions. One slab of the electrode joins the film's top to the next image's bottom, which shorts the capacitor. The cell's area is 79.2 Å², each plane has 6 of the film's cations, and the electrodes are strained onto it. The alloy is one ordered arrangement, with the same composition in every layer, so its gap can differ from a random alloy's. Unless a change is named, the film starts stoichiometric, with each face ending in half of a plane of O, one for each outermost cation. Polarisation is counted from the cubic fluorite's, with every O kept between its two planes of cations.", "method": "Plane-wave PAW DFT in VASP 6.6.1 at 520 eV, with 2 irreducible k-points, Gaussian smearing of 0.15 eV and no spin. For each face the learned potential PET-MAD proposed structures, from a basin-hopping search of the registry and the outermost atoms' places, at one orientation of the electrode. Where it found several low ones, they were ranked by three DFT steps each, in a film of 6 cation planes whose middle was held as in the bulk. The whole stack's atoms and its third cell vector were then relaxed in r²SCAN+rVV10, with PET-MAD proposing the steps. Every other method is a single point on that structure. A barrier is the distance from the Fermi level to the film's band edge, extrapolated to its outermost cations along the straight line of the electrostatic potential at its middle's atoms, whose slope is the field. In a polar (001) fluorite that line is fitted with a tail from each face, which falls to 31% a plane, so its field is the one that the middle would have without the faces' distortions. r²SCAN+rVV10's edges are those of a crystal that repeats the film's middle, on a Γ-centred mesh and without spin–orbit coupling. Each other method's edges are those, moved by its difference from r²SCAN+rVV10 in the bulk. r²SCAN+rVV10, PBEsol, LDA and RPBE, whose gaps are too small, are each self-consistent in the whole stack, as is TASK, whose gap is wider. The values with HSE06's edges keep r²SCAN+rVV10's potential and Fermi level in the stack. The polarisation is the Berry phase of the crystal that repeats the middle, and the displacement field adds the electrons' response to the film's field, by PBEsol's optical permittivity. A layer's offset is null where it lacks a fifth or more of the bulk's anions. A contact is a pair within 1.2 times the sum of its covalent radii, and isn't a bond where anions lie between two metals.", "known_errors": "These ideal interfaces miss our marks against measured ones, which are rough, oxidised and full of defects. Our 52 barriers with HSE06's edges are a mean of 0.6 eV (28%) off, counting three that we couldn't calculate as wholly wrong, and their changes between electrodes 0.47 eV (94%), with 71% of signs right. In GaN the Fermi level always came out too near the valence band, by up to 1.2 eV. In our own tests, HSE06 in the whole stack differed from its edges alone by a mean of 0.15 eV, and by up to 0.7 (25%). An electrode twice as thick moved two stacks' barriers by up to 0.07 eV (3%), and Quantum ESPRESSO matched VASP's PBEsol barriers to a mean of 0.01 eV (under 1%). The barriers' changes on switching also miss our mark. Eight are a mean of 0.7 eV (130%) from measured ones, which is worse than guessing no change. SrRuO₃'s screening length on BaTiO₃ is 2.1 and 3.4 times two measured ones. An electrode twice as thick moved two stacks' changes by 0.05 eV (14 and 10%). Faces of nearly the same energy can have very different barriers, and the search can miss a lower one. Between HfO₂, Hf₀.₅Zr₀.₅O₂ and ZrO₂ on one electrode, beyond the usual shift between those films, 30% of the barriers differed by over 0.25 eV (14% of their mean), and the worst by 2.5 eV, which can reverse the change on switching. So such a difference may come from the face that was found, and not from the film or electrode.", "numerical_checks": "The relaxation took 6 DFT points, and left a largest force of 0.025 eV/Å. With the faces' tails fitted, r²SCAN+rVV10's voltage across the film, as the top's barrier less the bottom's, is 0.04 V, where a plain line gives -0.06. A single point with spin, repeated with a tighter tolerance as it hadn't settled, ended with moments of up to 0.38 µB, on Ru, and an energy 0.017 eV a cell lower. A finer k-mesh moves PBEsol's barriers by up to 0.010 eV (0.2% of its gap), and the voltage across the film from 0.039 to 0.041 V (by 4%). Spin moves r²SCAN+rVV10's barriers by up to 0.008 eV (0.2% of its gap), and the voltage across the film from 0.039 to 0.043 V (by 10%).", "the_film's_bulk": {"lattice": "stress-free", "atoms_in_its_cell": 12, "that_cell's_r²SCAN+rVV10_edges_A": [5.245, 5.035, 5.057], "angles_deg": [90.0, 90.0, 90.0], "gaps_eV": {"r²SCAN+rVV10": 4.59, "PBEsol": 4.03, "LDA": 3.97, "RPBE": 4.14, "TASK": 5.33, "HSE06": 5.75}, "the_polar_phase's_r²SCAN+rVV10_polarisation_across_the_film_uC_per_cm2": 54.7, "its_PBEsol_optical_permittivity": 5.22}, "the_electrodes": {"crystal": "CsCl-type RuAl", "face": "RuAl(110)", "r²SCAN+rVV10_bulk_a_b_c_A": [2.981, 2.981, 2.981], "principal_strains_to_fit_the_film_percent": [3.4, 1.6], "atomic_planes": 5, "atoms_in_its_first_plane": {"Al": 6, "Ru": 6}}, "on_switching": {"about": "The downward state is the upward one inverted. Each polarity has its own lowest interfaces, so these include any change in their bonding or registry, which a real electrode may not follow. The effective screening length is ε₀ times the barrier's change over the displacement field's, and is negative where that bonding outweighs the imperfect screening.", "either_electrode": {"electron_barrier_with_the_polarisation_pointing_away_less_towards_it_eV": {"r²SCAN+rVV10": -0.04, "PBEsol": -0.04, "LDA": -0.05, "RPBE": -0.06, "TASK": -0.05, "the_methods_agree_in_sign": "too close to tell", "PBEsol_on_a_finer_k-mesh": -0.04, "r²SCAN+rVV10_with_spin": -0.04}, "r²SCAN+rVV10_effective_screening_length_A": -0.003}}, "polarised_upwards": {"outcome": "It stays polar, with 100% of the bulk's polarisation across its middle.", "between_the_outermost_cation_planes_A": 22.62, "barriers_at_the_bottom_and_top_eV": {"HSE06's edges on r²SCAN+rVV10's line-up": {"for_electrons": [2.07, 2.11], "for_holes": [3.7, 3.66]}, "r²SCAN+rVV10": {"for_electrons": [1.65, 1.69], "for_holes": [2.96, 2.92]}, "PBEsol": {"for_electrons": [1.38, 1.42], "for_holes": [2.65, 2.61]}, "LDA": {"for_electrons": [1.34, 1.39], "for_holes": [2.65, 2.6]}, "RPBE": {"for_electrons": [1.45, 1.51], "for_holes": [2.7, 2.64]}, "TASK": {"for_electrons": [1.99, 2.04], "for_holes": [3.35, 3.3]}, "PBEsol_on_a_finer_k-mesh": {"for_electrons": [1.39, 1.43], "for_holes": [2.65, 2.6]}, "r²SCAN+rVV10_with_spin": {"for_electrons": [1.64, 1.68], "for_holes": [2.97, 2.92]}}, "upward_field_in_the_film_MV_per_cm": {"r²SCAN+rVV10": 0.2, "PBEsol": 0.2, "LDA": 0.2, "RPBE": 0.3, "TASK": 0.2}, "r²SCAN+rVV10_in_the_middle": {"upward_polarisation_of_its_structure_at_no_field_uC_per_cm2": 54.7, "upward_displacement_field_uC_per_cm2": 54.8, "strain_across_the_film_percent": -0.1}, "r²SCAN+rVV10_cation_planes_from_the_bottom": {"height_A": [0.0, 2.5, 5.04, 7.57, 10.1, 12.63, 15.15, 17.67, 20.2, 22.62], "cations'_offset_above_their_layer's_anions_A": [null, 0.28, 0.29, 0.29, 0.29, 0.29, 0.29, 0.29, 0.3, null], "that_offset_in_the_bulk_A": [0.29, 0.29, 0.29, 0.29, 0.29, 0.29, 0.29, 0.29, 0.29, 0.29], "states_at_the_Fermi_level_per_eV_and_cation": [0.062, 0.003, 0.00022, 1.6e-05, 1.1e-06, 2e-06, 3.3e-05, 0.00042, 0.0046, 0.092], "cations'_mean_Bader_charge_e": [2.49, 2.67, 2.67, 2.67, 2.67, 2.67, 2.67, 2.67, 2.66, 2.34]}, "r²SCAN+rVV10_interfaces": {"bottom": {"outermost_cations_to_the_electrode's_first_plane_A": 2.72, "that_plane's_buckling_A": 0.28, "outermost_non-metals'_heights_beyond_those_cations_A": {"O": [1.18, 1.19, 1.2, 1.4, 1.4, 1.57]}, "contacts_from_the_film_to_the_electrode": [{"pair": "O–Al", "per_nm2": 7.6, "shortest_and_mean_A": [1.83, 1.86]}, {"pair": "O–Ru", "per_nm2": 11.4, "shortest_and_mean_A": [2.14, 2.22]}, {"pair": "Zr–Ru", "per_nm2": 6.3, "shortest_and_mean_A": [2.72, 3.26]}, {"pair": "Hf–Ru", "per_nm2": 6.3, "shortest_and_mean_A": [2.75, 3.32]}, {"pair": "Zr–Al", "per_nm2": 2.5, "shortest_and_mean_A": [2.96, 2.98]}, {"pair": "Hf–Al", "per_nm2": 5.0, "shortest_and_mean_A": [3.08, 3.23]}], "Bader_charge_of_the_electrode's_nearer_half_e_per_nm2": 3.94, "outermost_non-metals'_mean_Bader_charges_e": {"O": -1.4}, "search": "PET-MAD relaxed 192 structures, and DFT tried 4. In J/m² over the chosen one they had 0.02, 0.00, 0.06, 0.20 in r²SCAN+rVV10, roughly, and -0.03, 0.00, 0.01, 0.13 on PET-MAD."}, "top": {"outermost_cations_to_the_electrode's_first_plane_A": 2.42, "that_plane's_buckling_A": 0.53, "outermost_non-metals'_heights_beyond_those_cations_A": {"O": [0.09, 0.16, 0.7, 0.72, 0.73, 0.91]}, "contacts_from_the_film_to_the_electrode": [{"pair": "O–Al", "per_nm2": 5.0, "shortest_and_mean_A": [1.83, 1.91]}, {"pair": "O–Ru", "per_nm2": 7.6, "shortest_and_mean_A": [2.16, 2.33]}, {"pair": "Zr–Ru", "per_nm2": 7.6, "shortest_and_mean_A": [2.48, 3.02]}, {"pair": "Hf–Ru", "per_nm2": 7.6, "shortest_and_mean_A": [2.59, 3.1]}, {"pair": "Zr–Al", "per_nm2": 6.3, "shortest_and_mean_A": [2.79, 3.04]}, {"pair": "Hf–Al", "per_nm2": 6.3, "shortest_and_mean_A": [2.81, 3.18]}], "the_film_is_reconstructed_here": "Its atoms under the outermost cations lie up to 0.7 Å from the bulk's sites.", "Bader_charge_of_the_electrode's_nearer_half_e_per_nm2": 0.58, "outermost_non-metals'_mean_Bader_charges_e": {"O": -1.38}, "search": "PET-MAD relaxed 192 structures, and DFT tried 4. In J/m² over the chosen one they had 0.00, 0.00, 0.08, 0.04 in r²SCAN+rVV10, roughly, and 0.00, 0.00, 0.03, 0.04 on PET-MAD."}}, "r²SCAN+rVV10_structure": {"formula": "O120Hf30Zr30Al30Ru30", "cell_A": [[5.245, 0.0, 0.0], [0.005, 15.105, 0.0], [-2.168, 1.684, 36.0]], "only_these_atoms_are_printed": "those from 0.7 Å inside the outermost cations' planes to 3.7 Å outside", "atoms_x_y_z_A": "Al 5.10 0.48 -2.91; Al 1.74 2.71 -2.90; Al 3.69 12.95 -2.72; Ru 4.15 10.43 -2.72; Ru 0.66 5.29 -2.71; Ru 2.53 7.98 -2.69; Ru 1.06 12.88 -2.69; Al 5.22 7.70 -2.67; Al 1.50 10.43 -2.66; Ru 2.56 0.26 -2.66; Ru 4.33 2.92 -2.65; Al 3.25 5.41 -2.63; O 0.82 14.79 -1.57; O 0.92 3.47 -1.40; O 4.21 8.57 -1.40; O 3.44 4.22 -1.20; O 1.57 9.28 -1.19; O 3.57 14.05 -1.18; Hf 5.17 4.99 -0.08; Zr 2.53 2.65 -0.05; Hf 5.15 9.99 -0.01; Zr 2.51 7.71 0.01; Zr 2.47 12.64 0.01; Hf 5.02 15.05 0.12; O 3.41 11.01 0.66; O 0.83 6.67 0.68; Hf 0.03 2.35 22.42; Hf 0.20 12.67 22.52; Zr 2.79 10.17 22.61; Zr 2.59 15.01 22.64; Hf 0.11 7.72 22.67; O 4.78 10.72 22.71; O 2.13 12.08 22.78; Zr 2.64 5.08 22.86; O 4.63 5.82 23.31; O 1.88 1.78 23.34; O 1.92 6.98 23.35; O 0.62 14.51 23.53; Ru 0.34 9.61 24.79; Ru 3.97 14.61 24.83; Al 2.98 1.92 24.89; Al 4.90 4.62 24.91; Ru 2.15 11.94 24.94; Ru 3.84 7.03 24.96; Ru 0.30 2.19 24.99; Al 1.30 7.16 25.16; Al 1.37 14.39 25.19; Ru 2.26 4.46 25.23; Al 4.73 12.06 25.31; Al 2.99 9.55 25.32"}}, "run_times": ["r²SCAN+rVV10 relaxation of the film's bulk crystal in VASP (12 atoms): 974 s on 32 vCPUs (AMD EPYC).", "r²SCAN+rVV10, PBEsol, LDA, RPBE, TASK band edges of the film's bulk crystal in VASP (12 atoms): 110 s on 32 vCPUs (AMD EPYC).", "HSE06 band edges of the film's bulk crystal in VASP (12 atoms): 2,856 s on 32 vCPUs (AMD EPYC).", "r²SCAN+rVV10 Berry phases and PBEsol optical permittivity of the film's bulk crystal in VASP (12 atoms): 1,084 s on 32 vCPUs (AMD EPYC).", "r²SCAN+rVV10 relaxation of an electrode's bulk crystal in VASP (2 atoms): 301 s on 16 vCPUs (AMD EPYC).", "search for an interface's structure with the learned potential PET-MAD, 2 runs (132 atoms): 756 to 844 s each on 32 vCPUs (AMD EPYC).", "first relaxation of a capacitor with the learned potential PET-MAD, 8 runs (168 to 240 atoms): 19 to 46 s each on 8 vCPUs (AMD EPYC, Intel Xeon).", "r²SCAN+rVV10 relaxation of a capacitor in VASP, with steps from PET-MAD, 8 runs (168 to 240 atoms): 2,172 to 6,478 s each on 32 vCPUs (AMD EPYC).", "r²SCAN+rVV10 single point of a capacitor in VASP, with Bader charges by critic2 (240 atoms): 1,539 s on 32 vCPUs (Intel Xeon).", "PBEsol, LDA, RPBE single points of a capacitor in VASP (240 atoms): 2,191 s on 32 vCPUs (AMD EPYC).", "PBEsol single point of a capacitor in VASP (240 atoms): 2,157 s on 32 vCPUs (AMD EPYC).", "r²SCAN+rVV10 single point of a capacitor with spin in VASP (240 atoms): 3,302 s on 32 vCPUs (Intel Xeon).", "tighter r²SCAN+rVV10 single point of a capacitor with spin in VASP (240 atoms): 7,997 s on 32 vCPUs (Intel Xeon).", "TASK single point of a capacitor in VASP (240 atoms): 1,995 s on 32 vCPUs (AMD EPYC).", "r²SCAN+rVV10 band edges and Berry phase of a crystal that repeats the film's middle in VASP (12 atoms): 104 s on 32 vCPUs (AMD EPYC)."]}